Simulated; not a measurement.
{"formula": "Li5NBr2", "space_group": "Immm", "property": "surface energy and band edges", "of": {"face": "(0 0 1)", "termination": "Br, with 2 Li at 0.64 Å beneath it as cut"}, "method": {"name": "r²SCAN on a slab, with HSE06 for the band edges that are marked so", "program": "dft", "known_error": "In our tests on ten faces, ionisation energies were on average 0.4 eV off in HSE06 and 0.8 in r²SCAN, and up to 1.1 and 1.7 too low (MgO), and seven faces' affinities 0.3 and 0.4 eV off on average, and up to 0.9 and 1.2; the surface energy is untested."}, "notes": ["The cut breaks 17.1 Li–Br (2.75 Å) bonds per nm², for the two new faces together.", "The slab is bare and stoichiometric. A learned potential (PET-OMat) chose its cut and starting positions, from which r²SCAN relaxed it, with its middle held. A reconstruction may have been missed.", "The remaining notes are on the crystal's structure and ground state.", "The gap in r²SCAN is typically 20 to 30% too narrow, by our tests."], "structure": {"cell": {"a": 3.891, "b": 6.02, "c": 11.733}, "sites": [["Li", "2a", 0, 0, 0], ["Li", "8l", 0, 0.2836, 0.3807], ["N", "2b", 0, 0.5, 0.5], ["Br", "4j", 0.5, 0, 0.3259]], "relaxed_in": "r²SCAN", "starting_structure": "a calculated one from the Materials Project", "slab": {"atoms": 32, "thickness_A": 23.5, "surface_cell": {"a": 3.89, "b": 6.02, "gamma": 90.0}}}, "values": {"surface_energy_J_per_m2": 0.21, "ionisation_energy_eV": 4.8, "electron_affinity_eV": 2.07, "ionisation_energy_hse06_eV": 5.37, "electron_affinity_hse06_eV": 2.03, "gap_at_face_eV": 2.73, "tensile_surface_stress_averaged_over_directions_N_per_m": 0.3, "outer_atoms_move_out_from_slab_middle_A": {"Br": -0.05}}, "ground_state": {"method": "r²SCAN", "program": "dft", "energy_above_hull_meV_per_atom": 0, "magnetic_order": "none"}, "notes_on_the_results": {"notes": ["The remaining notes are on the crystal's structure and ground state.", "An estimate puts this formula's other structure higher. It rests on a stored DFT result in the DFT code's r²SCAN+rVV10, shifted by a fit to the scale of the DFT code's r²SCAN. Only the shift depends on a structure that a learned potential relaxed."]}, "run_times": {"this_property": ["The learned potential PET-OMat, first guess at the structure, which DFT may not use (8 atoms): 8 s on 4 vCPUs (AMD EPYC).", "The learned potential PET-OMat, screening and relaxations of candidate slabs, 3 runs (at most 128 atoms): from 41 s (1 face) to 5.5 min (13 faces) on 16 vCPUs (AMD EPYC), summing to 7.8 min.", "r²SCAN relaxation in a fixed cell, 6 runs (cell with vacuum): from 6 s (24 atoms, 15 k-points, 2 steps) to 13 s (72 atoms, 6 k-points, 5 steps) on 16 vCPUs (AMD EPYC), summing to 51 s.", "r²SCAN single point, 9 runs: from 10 s (8 atoms, 90 k-points) to 43 s (32 atoms, 24 k-points, cell with vacuum) on 4 vCPUs (Intel Xeon), summing to 3.6 min.", "r²SCAN single point, 3 runs (cell with vacuum): from 6 s (32 atoms, 18 k-points) to 15 s (72 atoms, 8 k-points) on 16 vCPUs, summing to 34 s.", "r²SCAN single point with band energies, 3 runs (cell with vacuum): from 9 s (32 atoms, 24 k-points, bands at 26 k-points) to 26 s (72 atoms, 8 k-points, bands at 14 k-points) on 16 vCPUs (AMD EPYC), summing to 51 s.", "r²SCAN single point with band energies, 2 runs (8 atoms, bands at 1 k-point): 6 s (48 k-points) and 7 s (72 k-points) on 4 vCPUs (Intel Xeon).", "HSE06 single point with band energies (8 atoms, 72 k-points, bands at 1 k-point): 6 s on 16 vCPUs (Intel Xeon).", "HSE06 single point, 3 runs (cell with vacuum): from 16 s (24 atoms, 8 k-points) to 21 s (48 atoms, 4 k-points) on 16 vCPUs (AMD EPYC), summing to 55 s.", "Together these used 3.2 vCPU-hours.", "These runs were for 3 cuts of its faces together."]}}